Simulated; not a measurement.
{"formula": "AuGaS2", "space_group": "Pc", "property": "Mössbauer parameters", "of": {"nucleus": "197Au"}, "method": {"name": "r²SCAN", "program": "dft", "known_error": "Those of linear gold(I) were 11 to 38% too small, and those of square-planar gold(III) up to 1.9 mm/s off, most of all where the measured one is near zero."}, "notes": ["Spin–orbit coupling is left out, which can move the gradients at and beside Au. In our tests it moved some heavy elements' by next to nothing, and Bi's in Bi₂Se₃ by over half.", "The remaining notes are on the crystal's structure and ground state.", "The gap in r²SCAN is typically 20 to 30% too narrow, by our tests."], "caution": "The crystal's structure or ground state is in some doubt; see the notes after the results.", "structure": {"cell": {"a": 3.755, "b": 8.679, "c": 6.535, "beta": 123.61}, "sites": [["Au", "2a", 0, 0.0057, 0], ["Ga", "2a", 0.446, 0.3845, 0.5588], ["S", "2a", 0.454, 0.1808, 0.772], ["S", "2a", 0.6904, 0.3959, 0.302]], "relaxed_in": "r²SCAN", "starting_structure": "a calculated one from the Alexandria database"}, "values": {"sites": {"Au": {"isomer_shift_mm_per_s": null, "quadrupole_splitting_mm_per_s": -4.83, "Vzz_1e21_V_per_m2": -45.2, "asymmetry": 0.2, "Vzz_axis": "towards a neighbouring S"}}}, "ground_state": {"method": "r²SCAN", "program": "dft", "energy_above_hull_meV_per_atom": 80, "magnetic_order": "none"}, "notes_on_the_results": {"notes": ["The parameters are for atoms at rest. Velocities are for the γ ray of 77.3 keV. The splitting has the sign of eQVzz, for the ground level's tabulated quadrupole moment Q of +547 mb (Stone, IAEA, INDC(NDS)-0833, 2021).", "At Au the isomer shift comes out as +1.54 mm/s.", "By Löwdin's projections in the DFT code, Au's d orbitals hold 9.69 electrons, and dxy + dx²−y² − (dxz + dyz)/2 − dz² is +0.23, with z along the axis of Vzz. These counts move charge from anions to cations, so they compare only between sites with like neighbours, and to about 0.03 electron. A positive imbalance makes Vzz more positive, but uneven p orbitals, which aren't counted, often outweigh it.", "The isomer shift is against a source in Pt, from the density at the nucleus by a straight line that is fitted to the measured shifts of 12 sites. It misses those by nearly a fifth of their range, so the shift isn't given as a value.", "The remaining notes are on the crystal's structure and ground state.", "Another structure of this formula, one built by analogy with a form of AgGaS₂, in space group Cc, lies 46 meV per atom below the crystal."]}, "run_times": {"this_property": ["r²SCAN single point with electric field gradients (8 atoms, 210 k-points): 26 s on 4 vCPUs (Intel Xeon).", "r²SCAN single point (8 atoms, 210 k-points): 35 s on 4 vCPUs (Intel Xeon).", "Together these used 4.1 vCPU-minutes."]}}